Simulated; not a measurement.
{"material": "ScH₂ on Ge(111)", "family": "metallic compounds on silicon and germanium", "design": {"semiconductor": "Ge", "face": "(111)", "contact": "ScH2"}, "name": "ScH₂ on Ge(111)", "semiconductor": "Ge", "semiconductor_face": "(111)", "contact": "ScH2", "contact_structure": "relaxed from COD 9009038", "contact_space_group": "Fm-3m", "spin": "none, so any magnetic order is left out", "terminating_element": null, "segregated_element": null, "method": "Periodic cells of alternating semiconductor and contact, each with two interfaces and its own orientation of the contact, which takes the strain. The learned potential PET-MAD chose each cell's endings and arrangement. Our DFT code then relaxed all but the semiconductor's middle in r²SCAN (PAW, 480 eV). A barrier joins r²SCAN's Fermi level to the bulk's HSE06 band edges through the electrostatic potential in that middle, with spin–orbit coupling in the valence edge. It and the interface energy are means of the cell's two interfaces. The interface energy is against the bulk semiconductor and the strained contact, whose strain energy is the learned potential's, at the chemical potentials given, which are in the middle of any range that is left free, and against the pure element for any added atoms. That with no reservoir has each cell at the potentials that favour it least, of those that the two crystals allow. A relaxation has settled once its forces are under 0.12 eV/Å and the next step promises under 0.03 eV, or once they are under 0.35 eV/Å and two steps have gained under 0.03 eV.", "check_against_measurements": {"summary": "This method failed its comparison with measurements on such contacts. Against published barriers of 12 compound contacts on Si and Ge, half of them sputtered nitrides and most with one reading, it was 0.30 eV off (root mean square). The difference between two contacts was 0.36 eV off, which is worse than the 0.26 eV of predicting none, and had the right sign in only 7 of 18 pairs that differ by 0.2 eV or more. Three of the nitrides, including the worst miss, had an amorphous layer at the interface, which the calculation lacks, but it fails without them too. SiGe and interface energies are unchecked. So these values are this method's, and aren't known to be a real contact's.", "properties": {}}, "known_limit": "In the comparison with measurements, six of the seven contacts on Ge whose electron barriers were calculated under 0.35 eV measure 0.49 to 0.60 eV. So a low calculated electron barrier on Ge, or a high one for holes, is probably not a real contact's.", "notes": ["every interface is clean and at 0 K; the search lets the outer 3 to 4 Å of each crystal mix, which for a reactive metal can take up most or all of the contact, as that may be only 11 Å thick", "the search is short and can miss the lowest arrangement, and the barriers have no image lowering or band bending", "the k-mesh is shifted to leave out the zone's centre, so states at a band's very edge aren't sampled; a negative barrier means that the Fermi level lies in the band, and its size is rough", "VASP supplied the band edges' small steps from the k-mesh to the true extrema, and the spin–orbit shift"], "caution": "Some of these results are doubtful; see the notes after them.", "electron_barrier_eV": 0.46, "hole_barrier_eV": 0.19, "hse06_band_gap_eV": 0.65, "interface_energy_J_per_m2": 0.5, "interface_energy_with_no_reservoir_J_per_m2": 1.06, "values_are": "means over the cells", "cells_without_a_result": 0, "barrier_standard_error_eV": 0.21, "barrier_standard_error_is": "from these cells' scatter", "chemical_potentials_against_the_elements_eV": {"Ge": 0.0, "Sc": -1.14, "H": -0.57}, "cells": [{"contact_face": "(100)", "contact_strains_percent": [3.2, -0.7], "area_angstrom2": 69.7, "formula": "H62Ge70Sc38", "electron_barrier_eV": 0.25, "hole_barrier_eV": 0.4, "interface_energy_J_per_m2": 0.39, "depth_of_the_deepest_atom_whose_bonding_differs_from_the_bulks_angstrom": 4.1, "k_mesh": [4, 4, 1], "largest_force_eV_per_angstrom": 0.068, "relaxation_settled": true, "thickest_mixed_layer_angstrom": 0.9, "contact_atoms": 100, "contact_atoms_over_3.6_angstrom_from_the_semiconductors": 60, "structure_from_the_learned_potential": {"lattice_angstrom": [[0.0, 6.951, 0.0], [-10.033, -3.476, 0.0], [4.333, 1.821, 37.265]], "species": ["Sc", "Sc", "Sc", "Sc", "Sc", "Sc", "H", "H", "H", "H", "H", "H", "H", "H", "H", "H", "H", "H", "Sc", "Sc", "Sc", "Sc", "Sc", "Sc", "H", "Ge", "Ge", "Ge", "Ge", "Ge", "Sc", "Ge", "Ge", "Ge", "Ge", "Ge", "Ge", "Ge", "Ge", "Ge", "Ge", "Ge", "Ge", "Ge", "Ge", "Ge", "Ge", "Ge", "Ge", "Ge", "Ge", "Ge", "Ge", "Ge", "Ge", "Ge", "Ge", "Ge", "Ge", "Ge", "Ge", "Ge", "Ge", "Ge", "Ge", "Ge", "Ge", "Ge", "Ge", "Ge", "Ge", "Ge", "Ge", "Ge", "Ge", "Ge", "Ge", "Ge", "Ge", "Ge", "Ge", "Ge", "Ge", "Ge", "Ge", "Ge", "Ge", "Ge", "Ge", "Ge", "Ge", "Sc", "Ge", "Ge", "Ge", "Ge", "Ge", "H", "Sc", "Sc", "Sc", "Sc", "Sc", "Sc", "H", "H", "H", "H", "H", "H", "H", "H", "H", "H", "H", "H", "Sc", "Sc", "Sc", "Sc", "Sc", "Sc", "H", "H", "H", "H", "H", "H", "H", "H", "H", "H", "H", "H", "Sc", "Sc", "Sc", "Sc", "Sc", "Sc", "H", "H", "H", "H", "H", "H", "H", "H", "H", "H", "H", "H", "Sc", "Sc", "Sc", "Sc", "Sc", "Sc", "H", "H", "H", "H", "H", "H", "H", "H", "H", "H", "H", "H"], "cartesian_positions_angstrom": [[-1.996, 0.042, -15.156], [-1.995, 3.528, -15.149], [-8.667, 3.52, -15.074], [-8.665, 0.045, -15.073], [-5.353, 0.045, -15.07], [-5.356, 3.521, -15.072], [-1.995, 1.815, -14.031], [-1.996, 5.264, -13.957], [-0.323, 0.034, -13.942], [-3.668, 0.036, -13.936], [-0.322, 3.524, -13.903], [-3.665, 3.527, -13.899], [-8.649, -1.699, -13.861], [-5.372, 1.778, -13.855], [-8.662, 1.78, -13.852], [-5.359, -1.695, -13.844], [-7.029, 3.519, -13.779], [-6.997, 0.043, -13.774], [-0.377, 1.767, -12.793], [-3.606, 1.778, -12.784], [-0.364, 5.25, -12.753], [-3.617, 5.248, -12.742], [-7.004, -1.693, -12.5], [-7.026, 1.785, -12.5], [-1.996, 0.32, -12.459], [-5.196, 3.488, -11.152], [-8.853, 0.013, -11.142], [-1.954, 3.489, -11.089], [-4.898, 0.055, -11.081], [-9.129, 3.528, -11.08], [-1.996, 0.451, -10.446], [-5.93, 3.458, -8.756], [-8.111, -0.01, -8.749], [-4.163, -0.052, -8.649], [-9.869, 3.425, -8.648], [-1.999, 3.509, -8.619], [-6.104, 1.176, -7.82], [-7.929, -2.293, -7.82], [-4.027, 4.608, -7.764], [-10.014, 1.137, -7.758], [-2.002, 1.164, -7.777], [-8.027, -2.317, -5.325], [-4.013, 4.634, -5.325], [-6.02, 1.158, -5.325], [0.0, 4.634, -5.325], [-2.007, 1.158, -5.325], [-6.02, -1.158, -4.506], [-2.007, 5.793, -4.506], [-4.013, 2.317, -4.506], [-8.027, 2.317, -4.506], [0.0, 2.317, -4.506], [-6.02, -1.158, -2.048], [-2.007, 5.793, -2.048], [-4.013, 2.317, -2.048], [-8.027, 2.317, -2.048], [0.0, 2.317, -2.048], [-4.013, 0.0, -1.229], [0.0, 6.951, -1.229], [-2.007, 3.476, -1.229], [-6.02, 3.476, -1.229], [-8.027, 0.0, -1.229], [-4.013, 0.0, 1.229], [0.0, 6.951, 1.229], [-2.007, 3.476, 1.229], [-6.02, 3.476, 1.229], [-8.027, 0.0, 1.229], [-2.007, 1.158, 2.048], [-8.027, -2.317, 2.048], [0.0, 4.634, 2.048], [-4.013, 4.634, 2.048], [-6.02, 1.158, 2.048], [-2.007, 1.158, 4.506], [-8.027, -2.317, 4.506], [0.0, 4.634, 4.506], [-4.013, 4.634, 4.506], [-6.02, 1.158, 4.506], [0.0, 2.317, 5.325], [-6.02, -1.158, 5.325], [-8.027, 2.317, 5.325], [-2.007, 5.793, 5.325], [-4.013, 2.317, 5.325], [-4.014, 2.308, 7.748], [-8.044, 2.313, 7.756], [-1.9, 5.755, 7.806], [-0.12, 2.277, 7.807], [-6.031, -1.17, 7.845], [-6.024, 3.43, 8.602], [-3.85, 0.004, 8.632], [-8.212, 0.009, 8.641], [-2.116, 3.482, 8.739], [-9.946, 3.484, 8.751], [-6.025, 0.668, 10.308], [-3.117, 0.196, 11.038], [-8.959, 0.218, 11.046], [-5.956, 3.565, 11.073], [-2.856, 3.583, 11.118], [-9.233, 3.577, 11.136], [-6.026, 0.42, 12.327], [-1.032, 5.354, 12.467], [-1.006, 1.874, 12.463], [-7.648, -1.602, 12.659], [-4.394, 5.354, 12.684], [-7.62, 1.864, 12.751], [-4.418, 1.849, 12.763], [-0.996, 3.61, 13.733], [-1.028, 0.134, 13.741], [-9.379, -1.603, 13.788], [-2.67, 5.35, 13.805], [-9.397, 1.87, 13.813], [-7.69, 3.629, 13.844], [-2.65, 1.867, 13.824], [-4.355, 3.623, 13.852], [-6.029, -1.589, 13.891], [-7.689, 0.12, 13.883], [-4.362, 0.118, 13.896], [-6.025, 1.896, 13.992], [-9.386, 3.61, 15.016], [-9.382, 0.134, 15.02], [-2.665, 3.609, 15.026], [-2.667, 0.133, 15.032], [-6.024, 3.62, 15.098], [-6.026, 0.124, 15.116], [-6.024, -1.606, 16.243], [-9.376, -1.607, 16.19], [-2.673, 1.871, 16.201], [-6.023, 1.872, 16.247], [-9.377, 1.871, 16.193], [-2.673, 5.343, 16.199], [-4.336, 0.132, 16.259], [-7.718, 0.132, 16.251], [-1.007, 3.609, 16.215], [-4.334, 3.61, 16.248], [-7.717, 3.61, 16.241], [-1.007, 0.133, 16.217], [-7.705, 1.871, 17.426], [-1.009, 5.345, 17.412], [-4.342, 5.344, 17.433], [-7.706, -1.607, 17.425], [-1.009, 1.87, 17.411], [-4.343, 1.87, 17.432], [-7.699, 0.131, 18.595], [-1.012, 3.606, 18.594], [-4.344, 3.605, 18.606], [-7.698, 3.606, 18.592], [-1.012, 0.13, 18.594], [-4.344, 0.13, 18.608], [-6.023, 1.87, 18.625], [-9.376, 1.869, 18.613], [-2.674, 5.344, 18.626], [-6.023, -1.607, 18.624], [-9.376, -1.607, 18.612], [-2.674, 1.869, 18.626], [-9.378, 3.605, 19.788], [-2.676, 0.13, 19.808], [-6.017, 0.13, 19.793], [-9.378, 0.13, 19.788], [-2.677, 3.605, 19.808], [-6.016, 3.606, 19.792], [-9.389, 1.866, 20.972], [-2.678, 5.342, 21.002], [-6.006, -1.609, 20.967], [-9.386, -1.609, 20.966], [-2.676, 1.866, 21.003], [-6.004, 1.866, 20.973], [-7.698, 3.608, 20.974], [-1.014, 0.128, 21.024], [-4.343, 0.13, 21.024], [-7.698, 0.129, 20.974], [-1.014, 3.606, 21.023], [-4.344, 3.603, 21.024]]}, "structure_relaxed_in_r2scan": {"lattice_angstrom": [[0.0, 6.951, 0.0], [-10.033, -3.476, 0.0], [4.334, 1.815, 37.19]], "species": ["Sc", "Sc", "Sc", "Sc", "Sc", "Sc", "H", "H", "H", "H", "H", "H", "H", "H", "H", "H", "H", "H", "Sc", "Sc", "Sc", "Sc", "Sc", "Sc", "H", "Ge", "Ge", "Ge", "Ge", "Ge", "Sc", "Ge", "Ge", "Ge", "Ge", "Ge", "Ge", "Ge", "Ge", "Ge", "Ge", "Ge", "Ge", "Ge", "Ge", "Ge", "Ge", "Ge", "Ge", "Ge", "Ge", "Ge", "Ge", "Ge", "Ge", "Ge", "Ge", "Ge", "Ge", "Ge", "Ge", "Ge", "Ge", "Ge", "Ge", "Ge", "Ge", "Ge", "Ge", "Ge", "Ge", "Ge", "Ge", "Ge", "Ge", "Ge", "Ge", "Ge", "Ge", "Ge", "Ge", "Ge", "Ge", "Ge", "Ge", "Ge", "Ge", "Ge", "Ge", "Ge", "Ge", "Sc", "Ge", "Ge", "Ge", "Ge", "Ge", "H", "Sc", "Sc", "Sc", "Sc", "Sc", "Sc", "H", "H", "H", "H", "H", "H", "H", "H", "H", "H", "H", "H", "Sc", "Sc", "Sc", "Sc", "Sc", "Sc", "H", "H", "H", "H", "H", "H", "H", "H", "H", "H", "H", "H", "Sc", "Sc", "Sc", "Sc", "Sc", "Sc", "H", "H", "H", "H", "H", "H", "H", "H", "H", "H", "H", "H", "Sc", "Sc", "Sc", "Sc", "Sc", "Sc", "H", "H", "H", "H", "H", "H", "H", "H", "H", "H", "H", "H"], "cartesian_positions_angstrom": [[-1.995, 0.054, -15.128], [-1.994, 3.54, -15.113], [-8.669, 3.53, -15.042], [-8.659, 0.05, -15.04], [-5.353, 0.05, -15.04], [-5.362, 3.53, -15.037], [-1.997, 1.832, -14.001], [-1.994, 5.257, -13.94], [-0.315, 0.039, -13.908], [-3.676, 0.041, -13.912], [-0.329, 3.539, -13.852], [-3.659, 3.542, -13.85], [-8.642, -1.697, -13.819], [-5.385, 1.781, -13.82], [-8.657, 1.79, -13.803], [-5.362, -1.684, -13.807], [-7.035, 3.527, -13.727], [-6.985, 0.052, -13.725], [-0.376, 1.769, -12.786], [-3.617, 1.77, -12.787], [-0.363, 5.265, -12.737], [-3.624, 5.272, -12.736], [-6.986, -1.682, -12.498], [-7.029, 1.793, -12.487], [-2.008, 0.213, -12.464], [-5.207, 3.507, -11.13], [-8.813, 0.014, -11.134], [-2.011, 3.504, -11.117], [-4.876, 0.073, -11.059], [-9.16, 3.542, -11.054], [-1.997, 0.453, -10.45], [-5.925, 3.46, -8.74], [-8.117, -0.017, -8.74], [-4.173, -0.052, -8.653], [-9.868, 3.423, -8.646], [-2.004, 3.493, -8.646], [-6.11, 1.172, -7.815], [-7.929, -2.302, -7.814], [-4.014, 4.595, -7.763], [-10.026, 1.117, -7.762], [-2.004, 1.162, -7.783], [-8.027, -2.317, -5.325], [-4.013, 4.634, -5.325], [-6.02, 1.158, -5.325], [0.0, 4.634, -5.325], [-2.007, 1.158, -5.325], [-6.02, -1.158, -4.506], [-2.007, 5.793, -4.506], [-4.013, 2.317, -4.506], [-8.027, 2.317, -4.506], [0.0, 2.317, -4.506], [-6.02, -1.158, -2.048], [-2.007, 5.793, -2.048], [-4.013, 2.317, -2.048], [-8.027, 2.317, -2.048], [0.0, 2.317, -2.048], [-4.013, 0.0, -1.229], [0.0, 6.951, -1.229], [-2.007, 3.476, -1.229], [-6.02, 3.476, -1.229], [-8.027, 0.0, -1.229], [-4.013, 0.0, 1.229], [0.0, 6.951, 1.229], [-2.007, 3.476, 1.229], [-6.02, 3.476, 1.229], [-8.027, 0.0, 1.229], [-2.007, 1.158, 2.048], [-8.027, -2.317, 2.048], [0.0, 4.634, 2.048], [-4.013, 4.634, 2.048], [-6.02, 1.158, 2.048], [-2.007, 1.158, 4.506], [-8.027, -2.317, 4.506], [0.0, 4.634, 4.506], [-4.013, 4.634, 4.506], [-6.02, 1.158, 4.506], [0.0, 2.317, 5.325], [-6.02, -1.158, 5.325], [-8.027, 2.317, 5.325], [-2.007, 5.793, 5.325], [-4.013, 2.317, 5.325], [-4.02, 2.31, 7.759], [-8.022, 2.308, 7.762], [-1.89, 5.739, 7.808], [-0.115, 2.267, 7.81], [-6.025, -1.17, 7.854], [-6.019, 3.438, 8.641], [-3.829, -0.012, 8.654], [-8.208, -0.009, 8.668], [-2.114, 3.466, 8.741], [-9.928, 3.467, 8.74], [-6.011, 0.753, 10.252], [-3.109, 0.231, 11.042], [-8.96, 0.248, 11.057], [-6.0, 3.576, 11.128], [-2.826, 3.57, 11.114], [-9.237, 3.581, 11.116], [-6.031, 0.398, 12.279], [-1.028, 5.35, 12.474], [-0.99, 1.87, 12.479], [-7.656, -1.584, 12.65], [-4.383, 5.366, 12.665], [-7.619, 1.851, 12.78], [-4.418, 1.842, 12.781], [-0.982, 3.607, 13.705], [-1.031, 0.134, 13.707], [-9.376, -1.602, 13.766], [-2.664, 5.349, 13.776], [-9.404, 1.866, 13.795], [-7.686, 3.638, 13.814], [-2.642, 1.862, 13.804], [-4.357, 3.633, 13.82], [-6.022, -1.599, 13.88], [-7.683, 0.115, 13.872], [-4.36, 0.112, 13.878], [-6.02, 1.901, 13.991], [-9.385, 3.612, 15.015], [-9.375, 0.13, 15.014], [-2.656, 3.608, 15.015], [-2.667, 0.133, 15.018], [-6.022, 3.627, 15.082], [-6.024, 0.124, 15.116], [-6.021, -1.604, 16.231], [-9.375, -1.608, 16.173], [-2.67, 1.873, 16.179], [-6.019, 1.879, 16.235], [-9.376, 1.873, 16.175], [-2.67, 5.342, 16.176], [-4.328, 0.131, 16.252], [-7.717, 0.131, 16.251], [-1.003, 3.609, 16.209], [-4.326, 3.611, 16.236], [-7.717, 3.611, 16.233], [-1.005, 0.13, 16.209], [-7.705, 1.873, 17.396], [-1.006, 5.345, 17.384], [-4.337, 5.344, 17.404], [-7.706, -1.606, 17.4], [-1.006, 1.87, 17.385], [-4.336, 1.872, 17.403], [-7.698, 0.134, 18.569], [-1.012, 3.607, 18.56], [-4.34, 3.608, 18.571], [-7.695, 3.606, 18.569], [-1.013, 0.132, 18.56], [-4.338, 0.132, 18.572], [-6.02, 1.872, 18.607], [-9.375, 1.868, 18.604], [-2.67, 5.345, 18.615], [-6.018, -1.607, 18.607], [-9.377, -1.604, 18.604], [-2.667, 1.869, 18.614], [-9.38, 3.607, 19.771], [-2.675, 0.13, 19.787], [-6.01, 0.134, 19.775], [-9.379, 0.133, 19.772], [-2.675, 3.607, 19.787], [-6.011, 3.608, 19.777], [-9.392, 1.87, 20.936], [-2.676, 5.342, 20.962], [-6.002, -1.606, 20.924], [-9.388, -1.606, 20.923], [-2.677, 1.871, 20.962], [-5.996, 1.871, 20.937], [-7.697, 3.613, 20.942], [-1.012, 0.126, 20.996], [-4.339, 0.132, 20.996], [-7.695, 0.135, 20.939], [-1.013, 3.608, 20.996], [-4.338, 3.603, 20.999]]}}, {"contact_face": "(111)", "contact_strains_percent": [3.2, 3.2], "area_angstrom2": 41.8, "formula": "H38Ge48Sc20", "electron_barrier_eV": 0.68, "hole_barrier_eV": -0.02, "interface_energy_J_per_m2": 0.6, "k_mesh": [4, 4, 1], "largest_force_eV_per_angstrom": 0.081, "relaxation_settled": true, "thickest_mixed_layer_angstrom": 0.0, "contact_atoms": 58, "contact_atoms_over_3.6_angstrom_from_the_semiconductors": 36, "structure_from_the_learned_potential": {"lattice_angstrom": [[0.0, 6.951, 0.0], [-6.02, -3.476, 0.0], [-3.01, 0.58, 39.775]], "species": ["H", "H", "H", "H", "H", "H", "H", "H", "Sc", "Sc", "Sc", "Sc", "H", "H", "H", "Ge", "Ge", "Ge", "Ge", "Ge", "Ge", "Ge", "Ge", "Ge", "Ge", "Ge", "Ge", "Ge", "Ge", "Ge", "Ge", "Ge", "Ge", "Ge", "Ge", "Ge", "Ge", "Ge", "Ge", "Ge", "Ge", "Ge", "Ge", "Ge", "Ge", "Ge", "Ge", "Ge", "Ge", "Ge", "Ge", "Ge", "Ge", "Ge", "Ge", "Ge", "Ge", "Ge", "Ge", "Ge", "Ge", "Ge", "Ge", "H", "H", "H", "Sc", "Sc", "Sc", "Sc", "H", "H", "H", "H", "H", "H", "H", "H", "Sc", "Sc", "Sc", "Sc", "H", "H", "H", "H", "H", "H", "H", "H", "Sc", "Sc", "Sc", "Sc", "H", "H", "H", "H", "H", "H", "H", "H", "Sc", "Sc", "Sc", "Sc"], "cartesian_positions_angstrom": [[-1.99, 5.78, -16.548], [-4.991, 4.025, -16.418], [-2.005, 2.303, -16.42], [-4.986, 0.575, -16.418], [-3.994, 2.302, -15.104], [-0.934, 3.958, -15.056], [-4.082, -1.179, -15.052], [-0.936, 0.643, -15.05], [-1.981, 5.77, -14.531], [-2.058, 2.321, -14.331], [-4.938, 0.61, -14.326], [-4.979, 3.968, -14.325], [-2.956, 0.546, -14.076], [-2.989, 4.072, -14.064], [-6.027, 2.277, -14.062], [-6.009, -1.164, -12.124], [-4.0, 2.312, -11.983], [-2.005, 5.793, -11.88], [-1.981, 3.468, -11.077], [-6.012, 3.485, -11.079], [-4.021, -0.009, -11.072], [-5.987, 3.502, -8.619], [-1.985, 3.436, -8.617], [-4.045, 0.004, -8.614], [-3.984, 4.635, -7.788], [-2.006, 1.134, -7.789], [-0.009, 4.649, -7.788], [-2.007, 1.158, -5.325], [-4.013, -2.317, -5.325], [0.0, 4.634, -5.325], [0.0, 2.317, -4.506], [-2.007, 5.793, -4.506], [-4.013, 2.317, -4.506], [0.0, 2.317, -2.048], [-2.007, -1.158, -2.048], [-4.013, 2.317, -2.048], [-4.013, 0.0, -1.229], [0.0, 6.951, -1.229], [-2.007, 3.476, -1.229], [-4.013, 0.0, 1.229], [0.0, 0.0, 1.229], [-2.007, 3.476, 1.229], [-2.007, 1.158, 2.048], [-4.013, 4.634, 2.048], [0.0, 4.634, 2.048], [-2.007, 1.158, 4.506], [-4.013, -2.317, 4.506], [0.0, 4.634, 4.506], [0.0, 2.317, 5.325], [-2.007, 5.793, 5.325], [-4.013, 2.317, 5.325], [-2.035, 5.787, 7.787], [-6.009, -1.174, 7.788], [-4.007, 2.34, 7.788], [-0.03, 6.921, 8.608], [-4.031, 0.036, 8.615], [-1.973, 3.471, 8.619], [-6.029, 3.46, 11.065], [-4.031, 0.01, 11.075], [-2.006, 3.49, 11.08], [-4.036, -2.316, 11.882], [-2.009, 1.161, 11.978], [-6.025, 1.163, 12.117], [-2.985, -0.613, 14.05], [-3.018, 2.916, 14.059], [-5.968, -2.296, 14.064], [-3.927, 1.14, 14.326], [-1.035, 2.845, 14.33], [-0.996, -0.504, 14.33], [-3.986, 4.637, 14.53], [-5.042, -0.506, 15.052], [-5.039, 2.818, 15.054], [-1.896, 4.635, 15.056], [-1.99, 1.157, 15.104], [-3.978, 1.153, 16.42], [-0.993, 2.879, 16.422], [-0.987, 6.385, 16.421], [-3.995, 4.629, 16.548], [-5.007, -0.568, 17.161], [-1.989, 1.154, 17.172], [-5.007, 2.876, 17.162], [-1.97, 4.629, 17.162], [-2.989, 2.883, 17.825], [-6.002, 1.151, 17.801], [-2.988, -0.581, 17.822], [-6.009, -2.324, 17.822], [-4.995, -0.59, 19.216], [-1.988, 1.151, 19.223], [-4.995, 2.892, 19.215], [-1.991, 4.625, 19.215], [-6.004, -2.327, 19.888], [-2.99, -0.588, 19.887], [-6.003, 1.15, 19.882], [-2.992, 2.886, 19.893], [-3.998, 1.144, 20.564], [-0.982, 2.886, 20.564], [-3.998, 4.626, 20.563], [-0.985, 6.36, 20.554], [-6.004, -2.335, 21.958], [-2.984, -0.592, 21.958], [-6.003, 1.153, 21.954], [-2.991, 2.884, 21.979], [-0.985, 6.358, 22.601], [-3.986, 4.605, 22.612], [-1.004, 2.883, 22.612], [-3.985, 1.161, 22.613]]}, "structure_relaxed_in_r2scan": {"lattice_angstrom": [[0.0, 6.951, 0.0], [-6.02, -3.476, 0.0], [-3.01, 0.577, 39.716]], "species": ["H", "H", "H", "H", "H", "H", "H", "H", "Sc", "Sc", "Sc", "Sc", "H", "H", "H", "Ge", "Ge", "Ge", "Ge", "Ge", "Ge", "Ge", "Ge", "Ge", "Ge", "Ge", "Ge", "Ge", "Ge", "Ge", "Ge", "Ge", "Ge", "Ge", "Ge", "Ge", "Ge", "Ge", "Ge", "Ge", "Ge", "Ge", "Ge", "Ge", "Ge", "Ge", "Ge", "Ge", "Ge", "Ge", "Ge", "Ge", "Ge", "Ge", "Ge", "Ge", "Ge", "Ge", "Ge", "Ge", "Ge", "Ge", "Ge", "H", "H", "H", "Sc", "Sc", "Sc", "Sc", "H", "H", "H", "H", "H", "H", "H", "H", "Sc", "Sc", "Sc", "Sc", "H", "H", "H", "H", "H", "H", "H", "H", "Sc", "Sc", "Sc", "Sc", "H", "H", "H", "H", "H", "H", "H", "H", "Sc", "Sc", "Sc", "Sc"], "cartesian_positions_angstrom": [[-1.992, 5.778, -16.561], [-4.998, 4.031, -16.409], [-2.001, 2.307, -16.411], [-4.996, 0.573, -16.413], [-3.999, 2.305, -15.106], [-0.935, 3.961, -15.021], [-4.093, -1.171, -15.018], [-0.936, 0.658, -15.02], [-1.989, 5.786, -14.553], [-2.097, 2.334, -14.348], [-4.923, 0.648, -14.347], [-4.971, 3.933, -14.344], [-2.947, 0.551, -13.98], [-2.998, 4.092, -14.005], [-6.048, 2.272, -13.974], [-6.024, -1.156, -12.117], [-4.014, 2.321, -11.98], [-2.019, 5.791, -11.872], [-1.981, 3.46, -11.068], [-6.017, 3.491, -11.076], [-4.031, -0.009, -11.069], [-6.001, 3.504, -8.607], [-1.998, 3.441, -8.602], [-4.056, 0.01, -8.601], [-3.988, 4.634, -7.791], [-2.009, 1.134, -7.79], [-0.01, 4.647, -7.788], [-2.007, 1.158, -5.325], [-4.013, -2.317, -5.325], [0.0, 4.634, -5.325], [0.0, 2.317, -4.506], [-2.007, 5.793, -4.506], [-4.013, 2.317, -4.506], [0.0, 2.317, -2.048], [-2.007, -1.158, -2.048], [-4.013, 2.317, -2.048], [-4.013, 0.0, -1.229], [0.0, 6.951, -1.229], [-2.007, 3.476, -1.229], [-4.013, 0.0, 1.229], [0.0, 0.0, 1.229], [-2.007, 3.476, 1.229], [-2.007, 1.158, 2.048], [-4.013, 4.634, 2.048], [0.0, 4.634, 2.048], [-2.007, 1.158, 4.506], [-4.013, -2.317, 4.506], [0.0, 4.634, 4.506], [0.0, 2.317, 5.325], [-2.007, 5.793, 5.325], [-4.013, 2.317, 5.325], [-2.028, 5.792, 7.793], [-6.006, -1.173, 7.791], [-4.008, 2.339, 7.792], [-0.014, 6.921, 8.613], [-4.016, 0.033, 8.61], [-1.96, 3.464, 8.607], [-6.014, 3.458, 11.084], [-4.03, 0.014, 11.079], [-1.981, 3.485, 11.078], [-3.992, -2.317, 11.887], [-1.994, 1.153, 11.992], [-6.006, 1.153, 12.129], [-2.992, -0.63, 14.013], [-3.043, 2.914, 13.992], [-5.965, -2.287, 13.995], [-3.891, 1.129, 14.368], [-1.069, 2.815, 14.369], [-1.022, -0.471, 14.365], [-4.0, 4.628, 14.572], [-5.054, -0.498, 15.04], [-5.054, 2.803, 15.04], [-1.895, 4.634, 15.041], [-1.992, 1.156, 15.129], [-3.986, 1.154, 16.434], [-0.991, 2.888, 16.437], [-0.988, 6.382, 16.433], [-3.995, 4.635, 16.582], [-5.007, -0.563, 17.15], [-1.991, 1.155, 17.165], [-5.01, 2.875, 17.154], [-1.972, 4.63, 17.151], [-2.99, 2.886, 17.811], [-6.005, 1.152, 17.784], [-2.992, -0.58, 17.809], [-6.01, -2.322, 17.807], [-4.997, -0.589, 19.211], [-1.987, 1.155, 19.227], [-4.996, 2.897, 19.212], [-1.994, 4.626, 19.212], [-6.007, -2.328, 19.872], [-2.989, -0.585, 19.872], [-6.004, 1.155, 19.872], [-2.992, 2.884, 19.873], [-4.0, 1.142, 20.533], [-0.982, 2.888, 20.534], [-4.0, 4.627, 20.534], [-0.989, 6.358, 20.518], [-6.005, -2.333, 21.937], [-2.986, -0.59, 21.938], [-6.006, 1.153, 21.935], [-2.991, 2.886, 21.962], [-0.988, 6.359, 22.576], [-3.988, 4.601, 22.591], [-1.004, 2.884, 22.592], [-3.986, 1.164, 22.588]]}}], "notes_on_the_results": {"notes": ["at electron barriers under 0.28 eV the Fermi level is inside r²SCAN's own conduction band, whose electrons may hold the barrier up", "at hole barriers under 0.02 eV the Fermi level is inside r²SCAN's own valence band, whose holes may hold the barrier up", "the search could add or remove atoms at the chemical potentials given, as if from a reservoir, and the interface energy includes what that gained; had the two crystals been their only source, with pure elements left over, the same cells would give 1.06 J/m², or less if those elements reacted in turn"]}, "run_times": ["structure search with the learned potential PET-MAD, 3 runs (106 to 175 atoms): 871 to 1,251 s each on 16 vCPUs (AMD EPYC).", "r²SCAN relaxation in our DFT code, 2 runs (106 to 170 atoms): 57 to 133 s each on 16 vCPUs (Intel Xeon).", "r²SCAN single point in our DFT code (170 atoms): 779 s on 16 vCPUs (AMD EPYC).", "r²SCAN single point in our DFT code (106 atoms): 70 s on 16 vCPUs (Intel Xeon)."]}